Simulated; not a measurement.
{"material": "amorphous SiO₂/largely crystalline HfO₂ with an oxide layer of 50% Ca and 50% Ga", "family": "dipole layers between amorphous silica and largely crystalline hafnia", "design": {"dopant": "Ca", "codopant": "Ga", "share": 50}, "added_cations_1e14_per_cm2": {"Ca": 3.63, "Ga": 3.63}, "method": "Learned potentials made this structure. NEP89 quenched the two films, and PET-MAD relaxed them, and then, with every mass set to 25 u, melted the middle of the stack at 5000 K, held it at 3200 K for 4.5 ps, cooled it to 1400 K in 9 ps and then to 100 K, and relaxed it. r²SCAN at 500 eV (PAW, Γ point, dipole correction) then relaxed it for up to 12 steps, towards 0.12 eV/Å. Atoms tagged 0 stayed where the potentials put them, and those tagged 2 moved as one body. The undoped stacks' and crystalline oxides' values were calculated beforehand in the DFT code, with the same PAW files. A threshold shift is the vacuum step of a blank, which is the same stack with a layer of HfO₂, less this stack's.", "check_against_measurements": "This method missed its check: for six elements, differences between mean shifts were 0.32 V off, where 0.25 was allowed and predicting no change gives 0.44. That supports a large change's direction, and not its size. The other quantities are unchecked. No measured shift was compared for Ca. No measured shift was compared for Ga.", "limits": "There is no silicon channel, gate metal or fixed charge, and the layer was put at the interface by hand. The potentials have no explicit long-range electrostatics. PET-MAD's energies favour large dipoles more than r²SCAN's do, so it probably exaggerates differences between layers. The slab's free faces can set its gap. The melt's height is fixed by an assumed volume for each oxide, which the added thickness mostly repeats.", "note": "This is one small glass. Its step scatters from glass to glass by 0.6 to 1.2 V, depending on the layer, so only the mean of many is a prediction. A state's shares are as the DFT code divides it among the atoms, and another division would give other shares.", "zero_of_the_shifts": "The blank only adds HfO₂ to HfO₂, which should shift nothing, yet its vacuum step lies 0.26 ± 0.05 V from that of the stack with no layer, for an unknown cause. So the zero of these shifts is unsure by about that much, and those from the blank were mostly more negative than the measured ones.", "threshold_shift_of_all_cells_V": {"mean": -0.454, "standard_error": 0.081, "cells": 127, "mean_from_the_stack_with_no_layer": -0.193}, "r2SCAN": {"vacuum_step_hafnia_less_silica_eV": -1.713, "slab_gap_eV": 3.487, "highest_filled_state_shares": {"O": 0.95, "Si": 0.0, "Hf": 0.04, "Ca": 0.0, "Ga": 0.0}, "lowest_empty_state_shares": {"O": 0.41, "Si": 0.0, "Hf": 0.59, "Ca": 0.0, "Ga": 0.0}, "threshold_shift_V": 0.484, "largest_force_left_eV_per_angstrom": 0.099, "dopants": {"Ca": {"effective_coordination_number": 4.34, "oxygen_bond_angstrom": 2.35, "share_of_its_oxygens_on_Si": 0.4, "share_of_its_oxygens_on_Hf": 0.6}, "Ga": {"effective_coordination_number": 3.95, "oxygen_bond_angstrom": 1.838, "share_of_its_oxygens_on_Si": 0.43, "share_of_its_oxygens_on_Hf": 0.5}}, "Si_O_Si_bridges": 43, "oxygens_on_one_Si": 10, "O_O_bonds": 0}, "structure_from_the_learned_potentials": {"cell_angstrom": [10.5, 10.5, 29.0], "elements": "O Si O O Si Si O O O O O Si O Si O Si O O Si O O O O Si Si O Si O Si O Si O O O Si Si O O Si O O O Si O Si O Si Si Si O O O Si Si O O O Si O O O O O O O Si O O O O O O O O O Hf Hf O O O O O O O O Hf O O O O O O O Hf O O O O O O Hf Hf O O O O Hf O Hf Hf O O O Hf Hf O O O O Hf O O O Hf O Hf O O O Hf Hf Hf O Hf O Hf O Hf Hf Hf Hf O O Hf Ca O O Ga O Ca O Ga O O Ga O O Ca O Ca O Ga", "tags": "100000110010011000101101101111001010101110010001001100001110001000001010212211122222122112221212211112211111122111121221112122222222221111221111111111111111111111", "positions_angstrom": [[8.257, 9.402, 9.936], [5.124, 1.172, 6.521], [5.323, 3.706, 8.859], [8.865, 1.651, 6.224], [7.66, 2.62, 6.742], [10.136, 1.412, 7.194], [8.79, 1.0, 12.927], [2.651, 3.104, 12.49], [8.237, 4.099, 6.49], [4.528, 6.225, 8.865], [10.133, 9.31, 12.001], [8.641, 9.618, 8.35], [7.549, 8.554, 5.499], [2.192, 3.867, 11.17], [1.048, 4.894, 11.722], [0.167, 6.698, 8.885], [8.772, 8.165, 7.648], [3.753, 8.69, 9.326], [2.907, 9.998, 9.691], [9.89, 0.076, 8.072], [9.541, 3.715, 10.557], [4.867, 1.12, 12.944], [0.75, 8.021, 8.088], [0.819, 8.403, 11.349], [10.184, 0.425, 12.27], [2.434, 0.303, 8.384], [7.131, 8.77, 10.97], [7.545, 8.028, 12.328], [2.891, 7.829, 13.734], [3.419, 4.532, 10.357], [5.025, 7.752, 8.909], [9.002, 6.321, 5.68], [6.037, 1.844, 10.601], [10.246, 2.674, 8.222], [8.811, 2.362, 13.848], [6.013, 2.256, 9.055], [0.86, 0.654, 13.375], [3.163, 4.462, 7.461], [10.462, 2.549, 9.887], [1.856, 7.792, 12.43], [3.799, 0.455, 10.64], [3.552, 1.296, 6.14], [1.809, 5.321, 7.159], [4.423, 7.425, 13.431], [9.44, 5.14, 6.708], [1.423, 5.681, 8.712], [2.34, 0.419, 6.774], [9.97, 4.508, 11.928], [8.935, 7.883, 6.04], [7.305, 10.165, 7.626], [1.612, 9.488, 10.459], [9.928, 3.408, 13.158], [4.047, 4.688, 8.853], [1.264, 8.144, 6.539], [5.156, 1.198, 8.158], [0.493, 4.634, 6.439], [6.189, 7.829, 10.03], [5.184, 0.728, 11.41], [10.268, 1.196, 10.797], [9.471, 5.82, 8.186], [0.996, 1.225, 6.369], [10.416, 8.448, 5.636], [9.042, 5.736, 12.25], [2.024, 6.709, 6.293], [6.22, 2.295, 6.03], [6.49, 9.203, 6.578], [7.465, 2.416, 8.346], [5.609, 8.139, 7.433], [0.078, 7.267, 10.402], [2.268, 9.375, 6.252], [1.532, 2.884, 10.066], [5.518, 10.246, 5.843], [4.309, 5.07, 23.451], [0.13, 5.044, 19.899], [6.794, 10.319, 21.684], [8.269, 3.32, 23.07], [8.462, 3.682, 19.65], [0.402, 8.612, 19.855], [9.726, 3.195, 18.287], [1.544, 3.316, 21.685], [4.312, 8.568, 23.448], [6.791, 3.321, 21.688], [9.516, 3.328, 21.483], [4.312, 1.569, 23.448], [3.075, 9.4, 14.244], [5.679, 5.07, 21.978], [4.269, 10.322, 21.491], [9.486, 2.088, 15.285], [4.712, 3.759, 14.412], [1.544, 6.816, 21.687], [1.869, 1.564, 23.498], [9.564, 1.572, 23.437], [6.245, 1.014, 15.637], [0.43, 5.067, 21.97], [8.118, 8.166, 19.56], [7.123, 8.571, 23.499], [1.868, 5.064, 23.5], [1.02, 1.483, 19.737], [5.523, 8.53, 19.951], [6.494, 10.339, 18.448], [4.648, 10.272, 19.259], [0.434, 8.566, 21.968], [4.265, 6.822, 21.492], [6.676, 6.92, 17.134], [1.73, 3.028, 17.187], [2.829, 4.459, 19.424], [1.204, 10.129, 18.559], [1.162, 9.74, 16.517], [8.155, 5.766, 16.468], [0.434, 1.566, 21.967], [7.124, 1.569, 23.498], [9.637, 10.466, 18.35], [5.985, 4.852, 19.854], [6.42, 6.874, 19.022], [8.131, 10.195, 19.576], [1.869, 8.568, 23.498], [1.304, 6.813, 18.09], [6.793, 6.819, 21.688], [1.546, 10.317, 21.682], [6.142, 2.921, 15.562], [3.152, 0.594, 18.036], [7.52, 6.213, 14.614], [9.562, 5.072, 23.444], [1.105, 3.361, 19.018], [9.564, 8.568, 23.439], [8.27, 6.818, 23.072], [4.264, 3.325, 21.493], [9.517, 6.821, 21.483], [7.122, 5.069, 23.501], [3.014, 3.316, 23.077], [8.27, 10.318, 23.068], [5.681, 1.569, 21.976], [9.52, 10.32, 21.483], [3.016, 10.316, 23.074], [9.372, 7.328, 17.283], [4.589, 3.566, 19.271], [2.909, 8.941, 19.242], [9.828, 6.967, 19.176], [3.016, 6.816, 23.077], [5.682, 8.57, 21.976], [2.824, 6.922, 19.376], [7.87, 1.824, 19.602], [8.205, 5.598, 18.906], [0.506, 7.189, 15.988], [8.456, 1.516, 17.132], [9.931, 7.874, 14.499], [4.691, 3.022, 17.308], [3.753, 2.388, 13.663], [4.433, 6.512, 18.516], [5.458, 9.746, 14.205], [2.203, 6.976, 14.926], [8.71, 7.088, 13.434], [2.801, 1.589, 15.101], [10.174, 5.378, 15.818], [1.705, 10.467, 14.867], [5.069, 1.678, 19.889], [7.411, 3.867, 16.798], [5.719, 5.669, 13.404], [6.124, 9.926, 11.583], [0.719, 3.522, 15.176], [7.38, 3.09, 13.942], [3.214, 1.999, 16.869]]}, "structure_after_r2SCAN": {"cell_angstrom": [10.5, 10.5, 29.0], "elements": "O Si O O Si Si O O O O O Si O Si O Si O O Si O O O O Si Si O Si O Si O Si O O O Si Si O O Si O O O Si O Si O Si Si Si O O O Si Si O O O Si O O O O O O O Si O O O O O O O O O Hf Hf O O O O O O O O Hf O O O O O O O Hf O O O O O O Hf Hf O O O O Hf O Hf Hf O O O Hf Hf O O O O Hf O O O Hf O Hf O O O Hf Hf Hf O Hf O Hf O Hf Hf Hf Hf O O Hf Ca O O Ga O Ca O Ga O O Ga O O Ca O Ca O Ga", "tags": "100000110010011000101101101111001010101110010001001100001110001000001010212211122222122112221212211112211111122111121221112122222222221111221111111111111111111111", "positions_angstrom": [[8.237, 9.428, 9.93], [5.124, 1.172, 6.521], [5.323, 3.706, 8.859], [8.865, 1.651, 6.224], [7.66, 2.62, 6.742], [10.136, 1.412, 7.194], [8.744, 1.017, 12.801], [2.436, 3.33, 12.575], [8.237, 4.099, 6.49], [4.528, 6.225, 8.865], [10.091, 9.311, 11.937], [8.641, 9.618, 8.35], [7.549, 8.554, 5.499], [2.084, 3.964, 11.141], [0.9, 5.01, 11.543], [0.167, 6.698, 8.885], [8.772, 8.165, 7.648], [3.753, 8.69, 9.326], [2.895, 9.995, 9.68], [9.89, 0.076, 8.072], [9.431, 3.713, 10.415], [4.802, 1.16, 12.873], [0.75, 8.021, 8.088], [0.793, 8.418, 11.306], [10.133, 0.426, 12.156], [2.434, 0.303, 8.384], [7.097, 8.804, 10.936], [7.487, 8.127, 12.326], [2.918, 7.801, 13.602], [3.387, 4.518, 10.351], [5.025, 7.752, 8.909], [9.002, 6.321, 5.68], [6.038, 1.868, 10.601], [10.246, 2.674, 8.222], [8.776, 2.411, 13.671], [6.013, 2.256, 9.055], [0.85, 0.69, 13.193], [3.163, 4.462, 7.461], [10.412, 2.548, 9.857], [1.857, 7.767, 12.325], [3.762, 0.5, 10.598], [3.552, 1.296, 6.14], [1.809, 5.321, 7.159], [4.441, 7.414, 13.257], [9.44, 5.14, 6.708], [1.423, 5.681, 8.712], [2.34, 0.419, 6.774], [9.832, 4.572, 11.736], [8.935, 7.883, 6.04], [7.305, 10.165, 7.626], [1.587, 9.51, 10.432], [9.843, 3.474, 12.956], [4.047, 4.688, 8.853], [1.264, 8.144, 6.539], [5.156, 1.198, 8.158], [0.493, 4.634, 6.439], [6.194, 7.815, 10.017], [5.147, 0.752, 11.36], [10.186, 1.171, 10.684], [9.471, 5.82, 8.186], [0.996, 1.225, 6.369], [10.416, 8.448, 5.636], [8.834, 5.762, 11.994], [2.024, 6.709, 6.293], [6.22, 2.295, 6.03], [6.49, 9.203, 6.578], [7.465, 2.416, 8.346], [5.609, 8.139, 7.433], [0.029, 7.298, 10.372], [2.268, 9.375, 6.252], [1.472, 2.887, 10.111], [5.518, 10.246, 5.843], [4.155, 5.096, 23.109], [0.015, 5.088, 19.573], [6.64, 10.344, 21.341], [8.114, 3.345, 22.728], [8.271, 3.681, 19.286], [0.257, 8.652, 19.539], [9.613, 3.21, 18.006], [1.39, 3.342, 21.342], [4.157, 8.594, 23.106], [6.637, 3.346, 21.346], [9.362, 3.353, 21.141], [4.158, 1.595, 23.106], [3.083, 9.378, 14.1], [5.525, 5.096, 21.636], [4.115, 10.347, 21.149], [9.518, 2.16, 15.072], [4.695, 3.801, 14.184], [1.39, 6.842, 21.345], [1.715, 1.59, 23.156], [9.41, 1.597, 23.094], [6.276, 1.046, 15.44], [0.276, 5.092, 21.628], [7.98, 8.183, 19.241], [6.969, 8.596, 23.157], [1.714, 5.089, 23.158], [0.903, 1.517, 19.409], [5.363, 8.528, 19.622], [6.352, 10.325, 18.131], [4.514, 10.29, 18.936], [0.279, 8.591, 21.625], [4.111, 6.847, 21.15], [6.619, 6.947, 16.81], [1.656, 3.109, 16.909], [2.711, 4.518, 19.139], [1.083, 10.145, 18.27], [1.079, 9.702, 16.252], [8.135, 5.742, 16.246], [0.28, 1.591, 21.625], [6.97, 1.594, 23.156], [9.518, 10.468, 18.04], [5.878, 4.858, 19.515], [6.314, 6.9, 18.675], [7.998, 10.202, 19.249], [1.715, 8.593, 23.156], [1.211, 6.832, 17.829], [6.639, 6.844, 21.346], [1.392, 10.342, 21.34], [6.083, 2.942, 15.37], [3.018, 0.608, 17.736], [7.506, 6.138, 14.402], [9.408, 5.097, 23.102], [0.972, 3.41, 18.714], [9.41, 8.593, 23.097], [8.116, 6.843, 22.729], [4.11, 3.35, 21.151], [9.362, 6.846, 21.14], [6.968, 5.094, 23.159], [2.86, 3.341, 22.735], [8.116, 10.343, 22.726], [5.527, 1.594, 21.634], [9.365, 10.345, 21.14], [2.862, 10.341, 22.732], [9.295, 7.354, 16.981], [4.457, 3.606, 18.959], [2.778, 8.954, 18.939], [9.725, 6.995, 18.873], [2.862, 6.841, 22.735], [5.528, 8.595, 21.634], [2.769, 6.928, 19.075], [7.73, 1.816, 19.269], [8.098, 5.638, 18.583], [0.491, 7.171, 15.766], [8.395, 1.5, 16.813], [9.962, 7.834, 14.24], [4.586, 3.051, 17.02], [3.677, 2.455, 13.492], [4.332, 6.508, 18.154], [5.46, 9.723, 14.075], [2.234, 6.929, 14.782], [8.671, 7.073, 13.269], [2.742, 1.591, 14.884], [10.15, 5.362, 15.602], [1.694, 10.454, 14.65], [4.931, 1.705, 19.554], [7.331, 3.849, 16.654], [5.743, 5.654, 13.138], [6.053, 9.938, 11.514], [0.775, 3.578, 14.819], [7.344, 3.128, 13.773], [3.107, 2.037, 16.622]]}, "run_times": ["melt and quench of 2 cells with the learned potential PET-MAD, 64 runs (162 atoms): 1,924 to 5,153 s each on 4 vCPUs (AMD EPYC, Intel Xeon).", "r²SCAN relaxation, 127 runs (162 atoms): 104 to 951 s each on 16 vCPUs (AMD EPYC, Intel Xeon).", "HSE06 single point, 4 runs (162 atoms): 453 to 1,264 s each on 16 vCPUs (AMD EPYC, Intel Xeon)."]}